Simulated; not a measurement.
{"formula": "SrCI", "space_group": "C2/m", "property": "band gap", "method": {"name": "HSE06, without phonons or spin–orbit coupling, but for the values that name the coupling", "program": "dft", "known_error": "In our tests on 150 semiconductors to which it gave 1 to 4 eV, HSE06 missed the measured gap by 0.3 eV on average, and was up to about 1 eV too narrow in ionic ones."}, "notes": ["The change that spin–orbit coupling makes to the gap is from HSE06 made self-consistent with it.", "In our tests on 16 gaps under 4 eV, HSE06 with the coupling was 0.2 eV narrower than measured on average, and it can be 1 eV narrower in an ionic crystal.", "Coordinates of k are in the reciprocal axes of the conventional cell."], "values": {"band_gap_eV": 3.72, "gap_type": "indirect", "valence_top_at": "Γ", "conduction_bottom_at": "zone-boundary point k = (0.5, 0.5, 0)", "least_direct_gap_eV": 3.92, "least_direct_gap_at": "Γ", "band_gap_with_spin_orbit_eV": 3.47, "least_direct_gap_with_spin_orbit_eV": 3.67}, "structure": {"cell": {"a": 7.36, "b": 5.025, "c": 10.23, "beta": 89.02}, "sites": [["Sr", "4i", 0.1725, 0, 0.1568], ["C", "4g", 0, 0.3754, 0], ["I", "4i", 0.1957, 0, 0.6636]], "relaxed_in": "r²SCAN+rVV10", "starting_structure": "a calculated one from the Alexandria database"}, "ground_state": {"method": "r²SCAN+rVV10", "program": "dft", "energy_above_hull_meV_per_atom": 59, "band_gap_eV": 3.07, "band_gap_with_spin_orbit_eV": 2.85, "magnetic_order": "none"}, "run_times": {"this_property": ["HSE06 single point with band energies, 2 runs (6 atoms, 30 k-points): 8 s (bands at 3 k-points) and 12 s (bands at 1 k-point) on 16 vCPUs (Intel Xeon).", "HSE06+SOC single point with band energies (6 atoms, 30 k-points, bands at 1 k-point): 50 s on 16 vCPUs (Intel Xeon).", "Together these used 19 vCPU-minutes."]}}